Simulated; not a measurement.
{"material": "amorphous Nb₂O₅ on monolayer MoS₂", "family": "amorphous insulators on monolayer channels", "design": {"channel": "MoS2", "host": "Nb", "guest": null, "share": 0.3, "nitrogen": 0}, "what": "one periodic stack of amorphous Nb₂O₅ and monolayer MoS₂, with two interfaces", "formula": "Mo12Nb32H8O84S24", "method": "A stack is periodic, with one perfect trigonal prismatic sheet of 12 formula units between the two faces of a film of the insulator. The film was melted and quenched alone by the learned potential PET-MAD, with every mass set to 25 u, and four hydrogens on each face, which extra anions balance (two H₂O in an oxide). Restraints kept it within 21 Å, the anions apart, and each hydrogen on an anion near its face. That potential, with D3's dispersion, laid the sheet on the film and set the stack's height. Then r²SCAN+rVV10 relaxed its atoms for up to about eight steps at Γ, and r²SCAN at one other k-point lined up the sheet and the film's middle by the potentials at their atoms. The insulator's edges are medians over 6 cells of the glass alone, which PET-MAD quenched and r²SCAN relaxed. They are from PBE0 with 1/ε∞ of exact exchange, in one snapshot of PET-MAD's zero-point and 300 K vibrations. The sheet is cut from the 2H crystal, as r²SCAN+rVV10 relaxes that. Its edges are the free sheet's in HSE06, each moved as spin–orbit coupling moves r²SCAN's. The code is our DFT code, but for the crystal, the spin–orbit shifts and the glass's ε∞, which are VASP's.", "check_against_measurements": {"summary": "This method failed its check, against 20 barriers for holes by photoemission on MoS₂ and WS₂ of one or more layers. A change of insulator was 1.31 eV off (root mean square), where 0.5 was allowed and predicting no change gives 1.28. The values were 1.0 eV off, and the worst, one each of TiO₂ and ZnO, 2.5 eV. Three changes of channel on silica were 0.95 eV off, against 0.57. Six conduction edges by internal photoemission were from 0.4 eV too low to 1.4 eV too high. These figures are from before hydrogen was tethered to the anions in the melt. The channel's gap, which the barrier for electrons subtracts, is unchecked, as are the density, the permittivity and the bonds.", "properties": {}}, "caveats": ["The barriers rest on the dipoles of the film's faces, which the potential and the assumed amount of hydrogen set, and the standard errors leave that out. The potential feels no long-range field, and nothing keeps a film unpolarised. So a stack's barriers are for the film's middle, between faces whose own can differ by 2 eV. An insulator that is grown on a sheet may meet it quite differently, and its screening of the sheet's gap isn't included.", "A stack has a gap if r²SCAN gives it over 0.3 eV at its one k-point. The others are averaged in, and the mean is unsound if they are the majority.", "By our own rule, a cell is partly crystallised if its cations' strongest Bragg peak is over half a perfect crystal's. Glassy ones have 0.15 to 0.4 of it, and some lie between.", "The hybrid's gaps of these glasses can miss those of real films by about 2 eV either way. Silica's is 9.9 eV against a measured 8.9 (Afanas'ev and Stesmans, 2000).", "The quick quench leaves defects in some films, such as molecules of water, or silicon with under four anions."], "this_stack": {"electron_barrier_ev": 0.575, "hole_barrier_ev": 2.605, "r2scan_gap_at_one_k_point_ev": 1.519}, "mean_of_all_stacks": {"electron_barrier_ev": 0.379, "hole_barrier_ev": 2.801, "percent_with_a_gap": 100.0}, "partly_crystallised": false, "strongest_bragg_peak_of_the_cations": 0.25, "closest_pair_across_without_hydrogen": {"atoms": "S–O", "angstrom": 2.98}, "hydrogens_on_no_anion": 0, "oxygens_with_two_or_more_hydrogens": 1, "quench_ps": 14.7, "structure_from_learned_potential": {"lattice_angstrom": [[11.0, 0.0, 0.0], [-5.5, 9.526, 0.0], [0.0, 0.0, 26.286]], "sites_fractional": [["Mo", 0.1686, 0.6746, 0.0563], ["S", 0.8342, 0.3406, 0.9979], ["S", 0.8342, 0.3405, 0.1157], ["Mo", 0.3364, 0.008, 0.0554], ["S", 0.0007, 0.6735, 0.9974], ["S", 0.0016, 0.6751, 0.1155], ["Mo", 0.1689, 0.1745, 0.056], ["S", 0.8341, 0.8405, 0.9968], ["S", 0.8328, 0.8399, 0.1148], ["Mo", 0.3353, 0.508, 0.0565], ["S", 0.0014, 0.174, 0.9974], ["S", 0.0016, 0.1735, 0.1155], ["Mo", 0.5015, 0.8407, 0.0559], ["S", 0.1688, 0.5078, 0.9977], ["S", 0.1687, 0.5084, 0.1156], ["Mo", 0.5016, 0.3406, 0.0562], ["S", 0.1684, 0.0078, 0.9965], ["S", 0.1713, 0.0088, 0.114], ["Mo", 0.6672, 0.6733, 0.0559], ["S", 0.3354, 0.3416, 0.9971], ["S", 0.3349, 0.3411, 0.1155], ["Mo", 0.8341, 0.0069, 0.0561], ["S", 0.5011, 0.6737, 0.997], ["S", 0.5017, 0.6749, 0.1152], ["Mo", 0.6673, 0.1738, 0.0564], ["S", 0.335, 0.8402, 0.9967], ["S", 0.3358, 0.842, 0.115], ["Mo", 0.8337, 0.5072, 0.0566], ["S", 0.5026, 0.1752, 0.9968], ["S", 0.501, 0.174, 0.1152], ["Mo", 0.0011, 0.8409, 0.0558], ["S", 0.668, 0.507, 0.9971], ["S", 0.6671, 0.5076, 0.1155], ["Mo", 0.0016, 0.3408, 0.0567], ["S", 0.6681, 0.008, 0.9969], ["S", 0.6675, 0.0074, 0.1153], ["Nb", 0.5779, 0.9165, 0.6555], ["Nb", 0.525, 0.5225, 0.5283], ["O", 0.4357, 0.053, 0.3577], ["O", 0.6023, 0.6525, 0.3578], ["O", 0.8145, 0.853, 0.29], ["O", 0.0301, 0.1207, 0.2889], ["O", 0.0725, 0.7432, 0.7983], ["O", 0.7522, 0.4991, 0.6634], ["O", 0.4744, 0.2005, 0.6388], ["O", 0.789, 0.7474, 0.6254], ["O", 0.7719, 0.1595, 0.5112], ["O", 0.8814, 0.135, 0.8301], ["O", 0.665, 0.8734, 0.7052], ["Nb", 0.0968, 0.6503, 0.563], ["O", 0.9878, 0.3578, 0.338], ["Nb", 0.7852, 0.0554, 0.4566], ["O", 0.8009, 0.1714, 0.399], ["O", 0.5416, 0.5108, 0.4473], ["O", 0.4251, 0.7495, 0.6243], ["O", 0.0175, 0.7462, 0.2777], ["Nb", 0.5393, 0.086, 0.8003], ["O", 0.1074, 0.3925, 0.2397], ["Nb", 0.8716, 0.3655, 0.3948], ["O", 0.1352, 0.9661, 0.4581], ["O", 0.3606, 0.9286, 0.8014], ["O", 0.0643, 0.8155, 0.7022], ["O", 0.9974, 0.3368, 0.9024], ["O", 0.9649, 0.5766, 0.3762], ["O", 0.6445, 0.0081, 0.7772], ["O", 0.1477, 0.5926, 0.62], ["O", 0.3342, 0.4319, 0.526], ["O", 0.9255, 0.9639, 0.6996], ["O", 0.7575, 0.528, 0.7926], ["O", 0.9217, 0.4068, 0.7975], ["Nb", 0.2111, 0.8297, 0.7448], ["O", 0.0039, 0.4021, 0.449], ["O", 0.2033, 0.1544, 0.3728], ["O", 0.1638, 0.4271, 0.6903], ["O", 0.0147, 0.9298, 0.2091], ["O", 0.8745, 0.736, 0.8689], ["O", 0.5811, 0.9026, 0.3363], ["O", 0.5666, 0.7121, 0.5352], ["O", 0.7699, 0.6665, 0.5341], ["O", 0.0702, 0.2587, 0.5434], ["O", 0.4607, 0.4682, 0.7955], ["O", 0.4024, 0.6851, 0.4009], ["Nb", 0.0223, 0.947, 0.2799], ["O", 0.0161, 0.1595, 0.4485], ["O", 0.9896, 0.7177, 0.6062], ["O", 0.863, 0.3581, 0.6886], ["O", 0.2568, 0.2764, 0.6276], ["O", 0.1792, 0.5664, 0.5181], ["O", 0.2586, 0.7807, 0.3468], ["O", 0.6312, 0.238, 0.7482], ["Nb", 0.4302, 0.864, 0.3895], ["Nb", 0.0728, 0.7401, 0.3423], ["O", 0.2478, 0.2453, 0.7307], ["Nb", 0.9228, 0.6128, 0.8403], ["O", 0.172, 0.0238, 0.6352], ["O", 0.6998, 0.3598, 0.3742], ["Nb", 0.7075, 0.8403, 0.3462], ["Nb", 0.9778, 0.8764, 0.6537], ["O", 0.514, 0.3522, 0.7105], ["O", 0.2238, 0.0297, 0.2902], ["O", 0.2619, 0.1289, 0.5346], ["O", 0.8229, 0.9326, 0.4986], ["Nb", 0.7894, 0.5644, 0.5944], ["O", 0.8428, 0.9426, 0.3972], ["Nb", 0.3059, 0.4293, 0.7505], ["O", 0.0227, 0.8796, 0.3591], ["O", 0.7414, 0.3406, 0.4605], ["Nb", 0.8489, 0.294, 0.8567], ["Nb", 0.1445, 0.396, 0.4903], ["Nb", 0.5734, 0.388, 0.7809], ["O", 0.215, 0.843, 0.5385], ["Nb", 0.3113, 0.0024, 0.4968], ["Nb", 0.4098, 0.5102, 0.3874], ["O", 0.8144, 0.4372, 0.8803], ["O", 0.6551, 0.147, 0.8602], ["O", 0.6923, 0.9332, 0.5994], ["O", 0.8366, 0.8841, 0.7985], ["O", 0.6327, 0.1045, 0.6619], ["O", 0.6013, 0.9376, 0.438], ["O", 0.261, 0.4152, 0.4327], ["O", 0.0734, 0.618, 0.884], ["Nb", 0.0592, 0.0376, 0.4138], ["Nb", 0.6697, 0.2562, 0.5288], ["O", 0.2956, 0.4643, 0.3295], ["Nb", 0.8112, 0.9931, 0.7572], ["O", 0.5802, 0.3686, 0.5107], ["O", 0.3024, 0.0332, 0.7224], ["O", 0.7168, 0.3348, 0.594], ["Nb", 0.2879, 0.6424, 0.6752], ["Nb", 0.3198, 0.1729, 0.6778], ["O", 0.3714, 0.8374, 0.7023], ["O", 0.3, 0.2961, 0.2661], ["Nb", 0.5748, 0.352, 0.4316], ["O", 0.3427, 0.896, 0.4455], ["O", 0.1701, 0.4225, 0.7894], ["Nb", 0.6551, 0.2991, 0.674], ["O", 0.911, 0.5238, 0.5446], ["O", 0.4904, 0.236, 0.8236], ["O", 0.9667, 0.9831, 0.5869], ["O", 0.1493, 0.6315, 0.7271], ["O", 0.4566, 0.3553, 0.369], ["Nb", 0.0016, 0.3794, 0.7315], ["O", 0.5796, 0.4941, 0.592], ["O", 0.5146, 0.256, 0.2797], ["O", 0.4961, 0.0902, 0.5294], ["Nb", 0.7569, 0.8302, 0.5587], ["Nb", 0.3762, 0.1643, 0.3315], ["O", 0.4105, 0.598, 0.7115], ["Nb", 0.1144, 0.3289, 0.2983], ["Nb", 0.1462, 0.156, 0.5778], ["O", 0.4292, 0.1772, 0.4441], ["O", 0.942, 0.192, 0.7377], ["H", 0.6103, 0.2898, 0.2905], ["H", 0.0102, 0.8496, 0.1922], ["H", 0.2862, 0.2411, 0.2356], ["H", 0.388, 0.3824, 0.2612], ["H", 0.9763, 0.1557, 0.8365], ["H", 0.0516, 0.4394, 0.906], ["H", 0.1661, 0.686, 0.8724], ["H", 0.8566, 0.7985, 0.8458]]}, "structure_after_r2scan": {"lattice_angstrom": [[11.0, 0.0, 0.0], [-5.5, 9.526, 0.0], [0.0, 0.0, 26.286]], "sites_fractional": [["Mo", 0.1676, 0.6725, 0.0546], ["S", 0.8344, 0.3389, 0.9961], ["S", 0.8342, 0.3386, 0.1144], ["Mo", 0.3353, 0.0056, 0.0536], ["S", 0.0003, 0.6719, 0.9954], ["S", 0.0013, 0.6732, 0.1142], ["Mo", 0.1678, 0.1721, 0.0545], ["S", 0.8344, 0.8391, 0.9948], ["S", 0.8328, 0.8376, 0.1133], ["Mo", 0.3345, 0.5056, 0.0547], ["S", 0.001, 0.1718, 0.9956], ["S", 0.0012, 0.1715, 0.1144], ["Mo", 0.5011, 0.8386, 0.0542], ["S", 0.1677, 0.5056, 0.9957], ["S", 0.1681, 0.5061, 0.1142], ["Mo", 0.5013, 0.3386, 0.0544], ["S", 0.1675, 0.0056, 0.9946], ["S", 0.1703, 0.0063, 0.1129], ["Mo", 0.6673, 0.6716, 0.054], ["S", 0.3344, 0.339, 0.9951], ["S", 0.3346, 0.3386, 0.114], ["Mo", 0.8344, 0.0053, 0.0546], ["S", 0.5005, 0.6716, 0.9948], ["S", 0.5014, 0.6725, 0.1137], ["Mo", 0.6677, 0.1721, 0.0548], ["S", 0.334, 0.8378, 0.9946], ["S", 0.335, 0.8395, 0.1135], ["Mo", 0.8341, 0.5056, 0.055], ["S", 0.5024, 0.1729, 0.9946], ["S", 0.5005, 0.1716, 0.1137], ["Mo", 0.0009, 0.8391, 0.0543], ["S", 0.6682, 0.505, 0.9949], ["S", 0.667, 0.5054, 0.1139], ["Mo", 0.0012, 0.3385, 0.0551], ["S", 0.6683, 0.006, 0.995], ["S", 0.6673, 0.0049, 0.1139], ["Nb", 0.5758, 0.9202, 0.6578], ["Nb", 0.5225, 0.5235, 0.5288], ["O", 0.4326, 0.058, 0.3584], ["O", 0.6025, 0.6585, 0.362], ["O", 0.8123, 0.8546, 0.2934], ["O", 0.0283, 0.1225, 0.2887], ["O", 0.0725, 0.7438, 0.7968], ["O", 0.7485, 0.5023, 0.6643], ["O", 0.4766, 0.2039, 0.6418], ["O", 0.7846, 0.7468, 0.626], ["O", 0.7692, 0.1588, 0.5114], ["O", 0.8842, 0.136, 0.8271], ["O", 0.669, 0.8784, 0.7045], ["Nb", 0.0944, 0.6495, 0.5638], ["O", 0.9887, 0.3586, 0.3394], ["Nb", 0.7851, 0.0535, 0.4575], ["O", 0.8001, 0.1715, 0.3998], ["O", 0.5397, 0.5098, 0.4488], ["O", 0.432, 0.7422, 0.6253], ["O", 0.0139, 0.7447, 0.2787], ["Nb", 0.5391, 0.0853, 0.7999], ["O", 0.105, 0.3954, 0.2416], ["Nb", 0.8724, 0.3657, 0.3958], ["O", 0.1425, 0.97, 0.4568], ["O", 0.3626, 0.9221, 0.8005], ["O", 0.0676, 0.813, 0.7008], ["O", 0.9964, 0.3319, 0.9008], ["O", 0.9621, 0.5783, 0.3779], ["O", 0.6477, 0.0134, 0.7749], ["O", 0.1479, 0.5973, 0.6213], ["O", 0.3304, 0.4272, 0.5256], ["O", 0.9285, 0.9636, 0.7005], ["O", 0.7561, 0.5279, 0.7928], ["O", 0.9228, 0.4075, 0.796], ["Nb", 0.2136, 0.8288, 0.7447], ["O", 0.0015, 0.3997, 0.4503], ["O", 0.2032, 0.1606, 0.3722], ["O", 0.1714, 0.4287, 0.6898], ["O", 0.0108, 0.9257, 0.2102], ["O", 0.8795, 0.7377, 0.8688], ["O", 0.576, 0.9019, 0.336], ["O", 0.5646, 0.711, 0.5359], ["O", 0.7675, 0.6657, 0.5351], ["O", 0.067, 0.2557, 0.5457], ["O", 0.456, 0.4632, 0.7995], ["O", 0.3967, 0.6838, 0.4012], ["Nb", 0.0193, 0.9484, 0.2805], ["O", 0.0199, 0.1628, 0.4508], ["O", 0.9861, 0.7167, 0.606], ["O", 0.8666, 0.3657, 0.6882], ["O", 0.2614, 0.2781, 0.6283], ["O", 0.1719, 0.5586, 0.52], ["O", 0.2565, 0.7849, 0.3476], ["O", 0.6331, 0.2424, 0.749], ["Nb", 0.4268, 0.8608, 0.3888], ["Nb", 0.0687, 0.7408, 0.3431], ["O", 0.2447, 0.2441, 0.7324], ["Nb", 0.9237, 0.6122, 0.8395], ["O", 0.1704, 0.0263, 0.6368], ["O", 0.6974, 0.3585, 0.3754], ["Nb", 0.7062, 0.8453, 0.3489], ["Nb", 0.9773, 0.8742, 0.6542], ["O", 0.51, 0.3558, 0.7132], ["O", 0.2208, 0.03, 0.2904], ["O", 0.2589, 0.1274, 0.5355], ["O", 0.8235, 0.9334, 0.4999], ["Nb", 0.7843, 0.5632, 0.5937], ["O", 0.8485, 0.9489, 0.3981], ["Nb", 0.3073, 0.431, 0.7524], ["O", 0.0242, 0.8844, 0.3593], ["O", 0.7422, 0.3424, 0.4614], ["Nb", 0.8498, 0.2945, 0.8552], ["Nb", 0.1413, 0.3898, 0.4917], ["Nb", 0.5709, 0.3873, 0.7832], ["O", 0.2144, 0.8416, 0.5383], ["Nb", 0.3137, 0.0032, 0.4976], ["Nb", 0.409, 0.5077, 0.3879], ["O", 0.8161, 0.4365, 0.8793], ["O", 0.6576, 0.1455, 0.8589], ["O", 0.6885, 0.9348, 0.5989], ["O", 0.8358, 0.8856, 0.7982], ["O", 0.6382, 0.1096, 0.6629], ["O", 0.6056, 0.9316, 0.436], ["O", 0.2601, 0.4167, 0.433], ["O", 0.0746, 0.6141, 0.8815], ["Nb", 0.0627, 0.0422, 0.4141], ["Nb", 0.6717, 0.2584, 0.5302], ["O", 0.297, 0.464, 0.3295], ["Nb", 0.8167, 0.9991, 0.7574], ["O", 0.5844, 0.372, 0.5121], ["O", 0.3045, 0.0332, 0.7234], ["O", 0.7156, 0.3366, 0.5954], ["Nb", 0.2942, 0.6412, 0.6747], ["Nb", 0.3199, 0.176, 0.6802], ["O", 0.3766, 0.8417, 0.6991], ["O", 0.2998, 0.2975, 0.2636], ["Nb", 0.5762, 0.3526, 0.4329], ["O", 0.3505, 0.9015, 0.4466], ["O", 0.1714, 0.4278, 0.7896], ["Nb", 0.6575, 0.3046, 0.6757], ["O", 0.9077, 0.5205, 0.5457], ["O", 0.4888, 0.2309, 0.8245], ["O", 0.9652, 0.9789, 0.5877], ["O", 0.1564, 0.6329, 0.7273], ["O", 0.4561, 0.3569, 0.3701], ["Nb", 0.0061, 0.3849, 0.7303], ["O", 0.5755, 0.493, 0.5926], ["O", 0.5163, 0.2603, 0.28], ["O", 0.496, 0.0927, 0.5317], ["Nb", 0.7555, 0.8339, 0.5615], ["Nb", 0.3748, 0.1667, 0.3303], ["O", 0.4148, 0.6048, 0.7164], ["Nb", 0.1143, 0.3294, 0.299], ["Nb", 0.1461, 0.1545, 0.5797], ["O", 0.4301, 0.1795, 0.4464], ["O", 0.9475, 0.1978, 0.735], ["H", 0.6111, 0.2861, 0.2896], ["H", 0.0106, 0.848, 0.1929], ["H", 0.2837, 0.2453, 0.2323], ["H", 0.3857, 0.3858, 0.2585], ["H", 0.9684, 0.1415, 0.8406], ["H", 0.0536, 0.4343, 0.905], ["H", 0.168, 0.6854, 0.8716], ["H", 0.8612, 0.8006, 0.8464]]}, "definitions": "The barrier for holes is the channel's valence edge less the insulator's, and that for electrons is the insulator's conduction edge less the channel's. By our own rule, the glass's valence edge passes over one filled level for every 20 anions, which in oxides usually puts it 0.2 to 0.7 eV under the highest, and with nitrogen can put it further. Its conduction edge passes over up to as many empty levels that are spread over fewer than ten atoms.", "run_times": ["r²SCAN and HSE06 on the channel in our DFT code, 2 runs (3 to 12 atoms): 8 to 30 s each on 16 vCPUs (AMD EPYC, Intel Xeon).", "melt, quench and vibrations of the glass with PET-MAD, 6 runs (98 atoms): 1,696 to 1,790 s each on 4 vCPUs (Intel Xeon).", "r²SCAN relaxation of the glass in our DFT code, 6 runs (98 atoms): 217 to 749 s each on 16 vCPUs (AMD EPYC, Intel Xeon).", "levels of the glass in our DFT code, once with HSE06 and twice with dielectric-dependent PBE0, 6 runs (98 atoms): 242 to 459 s each on 16 vCPUs (AMD EPYC).", "melt and quench of the film with PET-MAD, 16 runs (124 atoms): 790 to 2,065 s each on 4 vCPUs (AMD EPYC, Intel Xeon).", "relaxation of the sheet on the film with PET-MAD and D3, 16 runs (160 atoms): 297 to 2,039 s each on 4 vCPUs (AMD EPYC, Intel Xeon).", "r²SCAN+rVV10 relaxation of the stack in our DFT code, 16 runs (160 atoms): 59 to 132 s each on 16 vCPUs (AMD EPYC, Intel Xeon)."]}